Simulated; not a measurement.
{"formula": "Tc2P3", "space_group": "C2/m", "property": "orbital make-up of the electronic states", "method": {"name": "r²SCAN, with Löwdin's projections of the states", "program": "our DFT code", "known_error": "In our tests on 61 crystals, our DFT code and VASP agreed within 0.05 eV on a centre and 1 point on a share nine times in ten, but another choice of orbitals often changes a share by 10 to 60% of itself, and typically moves a centre by 0.1 eV, or by 0.3 for an early metal's d and 0.7 for a metal's p."}, "notes": ["Our DFT code projects the states on free atoms' orbitals, made orthogonal by Löwdin's method, and our own script averages over energy, so counts and shares are approximate.", "A shell's centre is the mean energy of the middle 80% of its filled states, over all its element's atoms, and its marks are the means around their 10% and 90% points. Its count includes its share of the bonds, so a formally empty shell has one too.", "Energies are from the Fermi level, and states are counted down to −12 eV, or −17 for P 3p. A shell may have gaps between its marks, so its centre is a mean and needn't be a level. Weight in a distant band can pull a mark far out, and the centre too.", "Densities of states are of both spins, and are converged to about 5%, except beside narrow peaks and in dips. Those at the Fermi level are averaged over about 0.1 eV, so beside a steep edge they take in its tail.", "The rest of the states lies in shells that aren't named, such as most elements' outer s, or in no orbital, as between the atoms. Most metals' empty p shells aren't projected on, so their neighbours' counts and shares take in part of that weight."], "values": {"filled_shells": {"Tc 4d": {"electrons_per_atom": 6.2, "centre_eV": -3.37, "lower_mark_eV": -6.8, "upper_mark_eV": -1.0}, "P 3p": {"electrons_per_atom": 3.3, "centre_eV": -4.74, "lower_mark_eV": -8.3, "upper_mark_eV": -1.9}}, "states_at_the_fermi_level_per_eV_per_atom": 0.27, "mean_states_per_eV_per_atom_in_ranges_from_the_fermi_level": {"−1.5 to 0 eV": 0.37, "−0.3 to 0 eV": 0.24, "0 to 0.3 eV": 0.28, "0 to 1.5 eV": 0.47}, "shares_at_the_fermi_level_percent": {"Tc 4d": 73, "P 3p": 20, "the rest": 7}, "states_at_the_fermi_level_per_eV_per_atom_of_its_element": {"Tc 4d": 0.5, "P 3p": 0.091}}, "structure": {"cell": {"a": 12.337, "b": 3.11, "c": 9.012, "beta": 123.94}, "sites": [["Tc", "4i", 0.1337, 0, 0.3548], ["Tc", "4i", 0.2498, 0, 0.1366], ["P", "4i", 0.0896, 0, 0.8228], ["P", "4i", 0.3895, 0, 0.4604], ["P", "4i", 0.402, 0, 0.8705]], "relaxed_in": "r²SCAN", "starting_structure": "a calculated one from the Materials Project"}, "ground_state": {"method": "r²SCAN", "program": "our DFT code", "energy_above_hull_meV_per_atom": 0, "magnetic_order": "none"}, "notes_on_the_results": {"notes": ["Within 1.5 eV of the Fermi level the density of states, per eV and atom and averaged over about 0.1 eV, is highest (0.74) at +1.20 eV. Within 1.5 eV of the Fermi level it is lowest (0.23) at −0.20 eV."]}, "run_times": {"this_property": ["Our DFT code, r²SCAN single point with density of states (10 atoms, 12×12×12 k-mesh, 22×22×22 k-mesh for the density of states): 1.8 min on 16 vCPUs (AMD EPYC)."]}}